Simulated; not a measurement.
{"material": "amorphous SiO₂/largely crystalline HfO₂ with an oxide layer of 75% Th and 25% Ge", "family": "dipole layers between amorphous silica and largely crystalline hafnia", "design": {"dopant": "Ge", "codopant": "Th", "share": 75}, "added_cations_1e14_per_cm2": {"Ge": 1.81, "Th": 5.44}, "method": "Learned potentials made this structure. NEP89 quenched the two films, and PET-MAD relaxed them, and then, with every mass set to 25 u, melted the middle of the stack at 5000 K, held it at 3200 K for 4.5 ps, cooled it to 1400 K in 9 ps and then to 100 K, and relaxed it. r²SCAN at 500 eV (PAW, Γ point, dipole correction) then relaxed it for up to 12 steps, towards 0.12 eV/Å. Atoms tagged 0 stayed where the potentials put them, and those tagged 2 moved as one body. The undoped stacks' and crystalline oxides' values were calculated beforehand in the DFT code, with the same PAW files. A threshold shift is the vacuum step of a blank, which is the same stack with a layer of HfO₂, less this stack's.", "check_against_measurements": "This method missed its check: for six elements, differences between mean shifts were 0.32 V off, where 0.25 was allowed and predicting no change gives 0.44. That supports a large change's direction, and not its size. The other quantities are unchecked. No measured shift was compared for Ge. No measured shift was compared for Th.", "limits": "There is no silicon channel, gate metal or fixed charge, and the layer was put at the interface by hand. The potentials have no explicit long-range electrostatics. PET-MAD's energies favour large dipoles more than r²SCAN's do, so it probably exaggerates differences between layers. The slab's free faces can set its gap. The melt's height is fixed by an assumed volume for each oxide, which the added thickness mostly repeats.", "note": "This is one small glass. Its step scatters from glass to glass by 0.6 to 1.2 V, depending on the layer, so only the mean of many is a prediction. A state's shares are as the DFT code divides it among the atoms, and another division would give other shares.", "zero_of_the_shifts": "The blank only adds HfO₂ to HfO₂, which should shift nothing, yet its vacuum step lies 0.26 ± 0.05 V from that of the stack with no layer, for an unknown cause. So the zero of these shifts is unsure by about that much, and those from the blank were mostly more negative than the measured ones.", "threshold_shift_of_all_cells_V": {"mean": -0.305, "standard_error": 0.062, "cells": 126, "mean_from_the_stack_with_no_layer": -0.036}, "r2SCAN": {"vacuum_step_hafnia_less_silica_eV": -1.915, "slab_gap_eV": 3.841, "highest_filled_state_shares": {"O": 0.94, "Si": 0.01, "Hf": 0.01, "Th": 0.04, "Ge": 0.0}, "lowest_empty_state_shares": {"O": 0.4, "Si": 0.0, "Hf": 0.58, "Th": 0.02, "Ge": 0.0}, "threshold_shift_V": 0.255, "largest_force_left_eV_per_angstrom": 0.113, "dopants": {"Ge": {"effective_coordination_number": 3.98, "oxygen_bond_angstrom": 1.761, "share_of_its_oxygens_on_Si": 0.75, "share_of_its_oxygens_on_Hf": 0.0}, "Th": {"effective_coordination_number": 5.63, "oxygen_bond_angstrom": 2.369, "share_of_its_oxygens_on_Si": 0.34, "share_of_its_oxygens_on_Hf": 0.59}}, "Si_O_Si_bridges": 40, "oxygens_on_one_Si": 16, "O_O_bonds": 0}, "structure_from_the_learned_potentials": {"cell_angstrom": [10.5, 10.5, 30.0], "elements": "O O O O O O Si O O O O Si O Si O O O O O O Si Si O O O Si O O Si Si O O Si O O O Si Si O O O Si O Si O Si O O O O O Si Si Si O O Si Si O Si O Si O Si O O O Si O O O Si O Hf Hf O O Hf O Hf Hf O O Hf O O Hf O O O O O Hf Hf Hf O O O O O O Hf O Hf O O O Hf O Hf O Hf Hf Hf O O Hf O O O O O O Hf O O O O O O O O Hf O O O Hf Hf O O Hf Hf O O Th Th Ge O O O O O O O Th O O Ge O O Th O Th O Th O O O", "tags": "011100101001001010101011100101000010110010110100011001110010010011011101122211221122222221111111222122221222111221111121211112221121122121222111111111111111111111111111", "positions_angstrom": [[5.513, 0.102, 5.763], [9.579, 0.653, 10.032], [8.152, 2.113, 16.732], [6.11, 6.955, 10.572], [1.048, 9.253, 6.526], [4.401, 6.578, 8.651], [4.409, 3.532, 9.956], [0.268, 1.223, 5.722], [5.462, 0.261, 12.703], [9.171, 1.807, 7.708], [7.974, 6.078, 5.594], [3.433, 1.801, 14.264], [6.774, 4.021, 6.572], [9.333, 6.546, 8.335], [7.74, 1.408, 11.859], [2.059, 8.61, 8.84], [8.739, 9.418, 11.98], [5.366, 3.629, 8.653], [9.633, 6.572, 9.936], [2.837, 3.448, 9.213], [5.067, 7.715, 9.582], [8.251, 4.642, 6.372], [1.805, 2.391, 11.374], [10.085, 6.78, 12.496], [0.218, 1.834, 17.164], [6.03, 10.327, 8.777], [4.247, 4.987, 6.609], [6.366, 0.08, 10.284], [10.263, 1.562, 8.86], [2.355, 8.735, 10.407], [8.074, 7.434, 7.78], [4.642, 2.486, 6.354], [9.298, 1.867, 6.088], [9.106, 3.44, 5.65], [10.308, 3.42, 14.956], [2.879, 0.58, 6.262], [6.119, 1.118, 11.507], [5.444, 3.946, 13.87], [4.71, 0.629, 8.236], [7.489, 8.835, 5.667], [4.437, 0.93, 15.216], [4.408, 0.924, 6.646], [1.503, 7.533, 11.076], [1.525, 0.93, 12.034], [7.22, 0.104, 7.723], [1.342, 3.912, 15.125], [5.75, 8.758, 8.54], [9.016, 5.047, 7.761], [2.831, 7.26, 6.706], [10.432, 0.868, 12.444], [1.934, 10.161, 11.08], [1.318, 0.357, 6.642], [1.547, 7.996, 7.432], [1.511, 3.517, 10.227], [1.811, 5.151, 14.238], [1.055, 4.962, 10.874], [7.268, 7.373, 6.347], [4.265, 6.544, 7.029], [8.407, 8.265, 16.568], [5.257, 3.793, 7.041], [1.049, 0.831, 8.179], [8.312, 6.928, 15.584], [5.643, 7.14, 6.387], [7.098, 10.354, 6.111], [5.161, 2.33, 10.87], [3.958, 8.473, 10.533], [0.276, 7.023, 7.715], [9.077, 0.488, 11.58], [5.597, 7.994, 16.601], [0.214, 3.005, 9.419], [8.124, 0.929, 5.45], [0.317, 6.416, 11.06], [2.018, 4.58, 20.964], [0.422, 1.852, 24.12], [0.423, 7.106, 24.118], [5.675, 3.005, 24.541], [2.407, 6.769, 19.736], [6.323, 1.725, 15.898], [9.176, 8.256, 24.543], [9.174, 9.691, 23.014], [0.386, 10.372, 20.024], [6.838, 10.347, 18.454], [2.168, 8.254, 24.544], [7.422, 7.108, 24.123], [7.422, 0.602, 22.533], [3.922, 0.602, 22.531], [2.173, 4.44, 23.021], [5.673, 8.256, 24.55], [9.173, 5.814, 24.491], [5.737, 4.639, 20.85], [7.623, 7.65, 19.366], [7.316, 5.805, 16.184], [5.948, 8.581, 18.443], [3.919, 5.627, 20.359], [7.571, 0.363, 20.28], [9.142, 9.68, 20.956], [7.426, 3.328, 22.726], [3.923, 5.853, 22.536], [0.426, 5.845, 22.538], [9.268, 4.645, 20.944], [0.424, 3.319, 22.729], [3.922, 7.104, 24.122], [5.67, 0.564, 24.488], [2.172, 9.689, 23.013], [3.884, 4.374, 18.822], [0.423, 8.569, 22.72], [2.176, 5.812, 24.492], [5.674, 4.445, 23.017], [5.712, 9.885, 20.861], [3.87, 0.096, 20.326], [3.133, 8.658, 14.611], [5.672, 9.693, 23.019], [9.176, 4.443, 23.02], [0.573, 5.962, 20.277], [9.757, 6.176, 15.677], [4.756, 4.964, 14.923], [2.224, 8.301, 18.35], [4.105, 1.709, 19.242], [2.171, 3.001, 24.549], [9.399, 1.532, 20.104], [3.923, 3.327, 22.732], [3.033, 7.013, 16.972], [9.549, 10.004, 18.368], [0.121, 2.918, 20.617], [2.484, 0.871, 13.339], [9.172, 0.562, 24.487], [3.924, 8.576, 22.734], [0.422, 0.595, 22.535], [7.157, 4.526, 18.639], [10.32, 8.922, 14.401], [7.422, 5.854, 22.539], [1.567, 1.698, 20.135], [9.425, 7.971, 18.293], [9.173, 3.004, 24.546], [5.671, 5.814, 24.491], [0.493, 3.986, 19.014], [7.423, 1.858, 24.116], [5.613, 3.156, 19.165], [7.422, 8.576, 22.732], [2.171, 0.559, 24.485], [3.922, 1.854, 24.117], [7.524, 5.726, 20.116], [2.172, 9.709, 20.94], [7.245, 0.008, 15.342], [5.054, 5.681, 16.902], [9.447, 4.049, 16.923], [5.325, 5.99, 11.826], [0.434, 8.097, 19.704], [5.282, 6.684, 19.266], [6.724, 2.092, 20.303], [1.792, 10.327, 18.422], [6.204, 4.753, 12.687], [4.269, 4.869, 10.896], [2.401, 2.611, 15.274], [1.534, 7.228, 15.097], [4.9, 7.208, 12.995], [5.412, 3.011, 17.17], [9.291, 8.238, 13.161], [1.371, 4.366, 16.714], [4.234, 2.929, 13.423], [5.186, 9.065, 14.203], [7.908, 7.555, 14.088], [9.314, 0.19, 16.235], [9.516, 6.021, 18.903], [2.16, 2.406, 17.929], [4.073, 9.154, 18.886], [0.643, 8.125, 17.07], [6.596, 3.011, 14.502]]}, "structure_after_r2SCAN": {"cell_angstrom": [10.5, 10.5, 30.0], "elements": "O O O O O O Si O O O O Si O Si O O O O O O Si Si O O O Si O O Si Si O O Si O O O Si Si O O O Si O Si O Si O O O O O Si Si Si O O Si Si O Si O Si O Si O O O Si O O O Si O Hf Hf O O Hf O Hf Hf O O Hf O O Hf O O O O O Hf Hf Hf O O O O O O Hf O Hf O O O Hf O Hf O Hf Hf Hf O O Hf O O O O O O Hf O O O O O O O O Hf O O O Hf Hf O O Hf Hf O O Th Th Ge O O O O O O O Th O O Ge O O Th O Th O Th O O O", "tags": "011100101001001010101011100101000010110010110100011001110010010011011101122211221122222221111111222122221222111221111121211112221121122121222111111111111111111111111111", "positions_angstrom": [[5.513, 0.102, 5.763], [9.578, 0.644, 10.012], [8.193, 2.021, 16.554], [6.123, 6.934, 10.552], [1.048, 9.253, 6.526], [4.401, 6.578, 8.651], [4.406, 3.515, 9.947], [0.268, 1.223, 5.722], [5.46, 0.25, 12.669], [9.171, 1.807, 7.708], [7.974, 6.078, 5.594], [3.473, 1.73, 14.172], [6.774, 4.021, 6.572], [9.333, 6.546, 8.335], [7.749, 1.399, 11.856], [2.059, 8.61, 8.84], [8.734, 9.394, 11.896], [5.366, 3.629, 8.653], [9.641, 6.57, 9.933], [2.837, 3.448, 9.213], [5.076, 7.711, 9.578], [8.251, 4.642, 6.372], [1.8, 2.366, 11.361], [10.108, 6.754, 12.479], [0.26, 1.726, 16.969], [6.03, 10.327, 8.777], [4.247, 4.987, 6.609], [6.391, 0.07, 10.276], [10.263, 1.562, 8.86], [2.362, 8.719, 10.399], [8.074, 7.434, 7.78], [4.642, 2.486, 6.354], [9.298, 1.867, 6.088], [9.106, 3.44, 5.65], [10.373, 3.357, 14.765], [2.879, 0.58, 6.262], [6.128, 1.113, 11.488], [5.475, 3.857, 13.758], [4.71, 0.629, 8.236], [7.489, 8.835, 5.667], [4.443, 0.845, 15.143], [4.408, 0.924, 6.646], [1.518, 7.513, 11.071], [1.511, 0.904, 12.002], [7.22, 0.104, 7.723], [1.395, 3.872, 14.966], [5.75, 8.758, 8.54], [9.016, 5.047, 7.761], [2.831, 7.26, 6.706], [10.422, 0.84, 12.426], [1.914, 10.139, 11.051], [1.318, 0.357, 6.642], [1.547, 7.996, 7.432], [1.514, 3.503, 10.219], [1.872, 5.111, 14.089], [1.064, 4.945, 10.862], [7.268, 7.373, 6.347], [4.265, 6.544, 7.029], [8.373, 8.132, 16.439], [5.257, 3.793, 7.041], [1.049, 0.831, 8.179], [8.291, 6.826, 15.426], [5.643, 7.14, 6.387], [7.098, 10.354, 6.111], [5.175, 2.314, 10.838], [3.964, 8.468, 10.529], [0.276, 7.023, 7.715], [9.071, 0.48, 11.548], [5.576, 7.895, 16.519], [0.211, 3.001, 9.419], [8.124, 0.929, 5.45], [0.337, 6.393, 11.04], [1.942, 4.435, 20.795], [0.354, 1.71, 23.951], [0.354, 6.964, 23.949], [5.606, 2.863, 24.372], [2.343, 6.607, 19.546], [6.359, 1.624, 15.771], [9.108, 8.114, 24.374], [9.105, 9.549, 22.845], [0.336, 10.276, 19.867], [6.782, 10.254, 18.29], [2.099, 8.112, 24.375], [7.354, 6.966, 23.954], [7.353, 0.46, 22.364], [3.853, 0.46, 22.362], [2.104, 4.298, 22.852], [5.604, 8.114, 24.382], [9.104, 5.672, 24.322], [5.659, 4.48, 20.696], [7.56, 7.548, 19.242], [7.297, 5.688, 15.987], [5.885, 8.499, 18.359], [3.848, 5.484, 20.192], [7.537, 0.254, 20.109], [9.083, 9.543, 20.792], [7.357, 3.186, 22.558], [3.854, 5.711, 22.367], [0.357, 5.703, 22.37], [9.204, 4.518, 20.773], [0.356, 3.177, 22.56], [3.853, 6.962, 23.954], [5.601, 0.422, 24.319], [2.103, 9.547, 22.844], [3.842, 4.261, 18.636], [0.354, 8.427, 22.551], [2.107, 5.67, 24.324], [5.606, 4.303, 22.848], [5.647, 9.77, 20.682], [3.781, -0.02, 20.164], [3.111, 8.639, 14.537], [5.604, 9.551, 22.85], [9.108, 4.301, 22.851], [0.503, 5.836, 20.09], [9.75, 6.099, 15.496], [4.761, 4.838, 14.822], [2.174, 8.174, 18.205], [4.07, 1.602, 19.113], [2.102, 2.859, 24.38], [9.372, 1.411, 19.981], [3.854, 3.185, 22.563], [2.989, 6.917, 16.815], [9.489, 9.911, 18.244], [0.086, 2.819, 20.44], [2.467, 0.813, 13.304], [9.103, 0.42, 24.318], [3.855, 8.434, 22.565], [0.353, 0.453, 22.366], [7.027, 4.482, 18.45], [10.286, 8.911, 14.305], [7.353, 5.712, 22.37], [1.534, 1.587, 19.996], [9.357, 7.879, 18.174], [9.104, 2.862, 24.377], [5.602, 5.672, 24.322], [0.426, 3.873, 18.825], [7.354, 1.716, 23.947], [5.577, 3.028, 19.013], [7.353, 8.434, 22.563], [2.103, 0.417, 24.316], [3.853, 1.712, 23.948], [7.454, 5.618, 19.946], [2.107, 9.565, 20.787], [7.254, -0.107, 15.214], [5.062, 5.612, 16.772], [9.458, 3.954, 16.709], [5.332, 5.95, 11.79], [0.379, 7.952, 19.563], [5.218, 6.59, 19.176], [6.768, 2.012, 20.106], [1.749, 10.213, 18.296], [6.239, 4.698, 12.603], [4.249, 4.85, 10.885], [2.473, 2.592, 15.174], [1.524, 7.179, 14.962], [4.89, 7.14, 12.964], [5.393, 2.85, 17.033], [9.266, 8.21, 13.068], [1.364, 4.318, 16.556], [4.271, 2.833, 13.306], [5.183, 9.011, 14.152], [7.885, 7.498, 13.954], [9.348, 0.058, 16.071], [9.43, 5.912, 18.742], [2.161, 2.328, 17.773], [3.998, 9.05, 18.734], [0.588, 8.067, 16.928], [6.624, 2.907, 14.374]]}, "run_times": ["melt and quench of 2 cells with the learned potential PET-MAD, 64 runs (168 atoms): 3,576 to 6,918 s each on 4 vCPUs (AMD EPYC, Intel Xeon).", "r²SCAN relaxation, 127 runs (168 atoms): 183 to 1,219 s each on 16 vCPUs (AMD EPYC, Intel Xeon).", "HSE06 single point, 4 runs (168 atoms): 518 to 1,259 s each on 16 vCPUs (AMD EPYC, Intel Xeon)."]}